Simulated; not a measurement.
{"formula": "SrCaO2", "space_group": "R-3m", "property": "orbital make-up of the electronic states", "method": {"name": "r²SCAN, with Löwdin's projections of the states", "program": "our DFT code", "known_error": "In our tests on 61 crystals, our DFT code and VASP agreed within 0.05 eV on a centre and 1 point on a share nine times in ten, but another choice of orbitals often changes a share by 10 to 60% of itself, and typically moves a centre by 0.1 eV, or by 0.3 for an early metal's d and 0.7 for a metal's p."}, "notes": ["Our DFT code projects the states on free atoms' orbitals, made orthogonal by Löwdin's method, and our own script averages over energy, so counts and shares are approximate.", "A shell's centre is the mean energy of the middle 80% of its filled states, over all its element's atoms, and its marks are the means around their 10% and 90% points. Its count includes its share of the bonds, so a formally empty shell has one too.", "What a shell has below the lowest energy that is counted, as in the 2s bands of N, O and F, is left out, so its count can be short.", "Energies are from the valence-band top, and states are counted down to −12 eV. A shell may have gaps between its marks, so its centre is a mean and needn't be a level. Weight in a distant band can pull a mark far out, and the centre too.", "The shares of the highest filled and the lowest empty state are means over any states that are degenerate with them. Those within 0.3 eV can differ, since a flatter band nearby can outweigh that state.", "The rest of the states lies in shells that aren't named, such as most elements' outer s, or in no orbital, as between the atoms. Most metals' empty p shells aren't projected on, so their neighbours' counts and shares take in part of that weight.", "The empty d shells of Sr and Ca are projected on for the shares, and not for the counts.", "The d shells of Sr and Ca are wide enough to take in part of the neighbours' states, so their weight in the filled states can be too high.", "The remaining notes are on the crystal's structure and ground state.", "The gap in r²SCAN is typically 20 to 30% too narrow, by our tests."], "caution": "The crystal's structure or ground state is in some doubt; see the notes after the results.", "values": {"filled_shells": {"O 2p": {"electrons_per_atom": 5.4, "centre_eV": -0.92, "lower_mark_eV": -1.7, "upper_mark_eV": -0.4}}, "shares_within_0.3_eV_of_the_valence_band_top_percent": {"O 2p": 93, "Sr 4d": 2, "Ca 3d": 2, "the rest": 3}, "shares_within_0.3_eV_of_the_conduction_band_bottom_percent": {"Sr 4d": 57, "Ca 3d": 40, "O 2p": 2, "the rest": 1}, "shares_of_the_highest_filled_state_percent": {"O 2p": 98, "the rest": 2}, "shares_of_the_lowest_empty_state_percent": {"Sr 4d": 58, "Ca 3d": 41, "O 2p": 1, "the rest": 1}}, "structure": {"cell": {"a": 3.517, "c": 17.289}, "sites": [["Sr", "3a", 0, 0, 0], ["Ca", "3b", 0, 0, 0.5], ["O", "6c", 0, 0, 0.2451]], "relaxed_in": "r²SCAN", "starting_structure": "a calculated one from the Alexandria database"}, "ground_state": {"method": "r²SCAN", "program": "our DFT code", "energy_above_hull_meV_per_atom": 28, "magnetic_order": "none"}, "notes_on_the_results": {"notes": ["The remaining notes are on the crystal's structure and ground state.", "Learned potentials relaxed some other structures of this formula and put them higher, and DFT didn't calculate them, so one may still be lower."]}, "run_times": {"this_property": ["Our DFT code, r²SCAN single point with density of states, 2 runs (4 atoms, 9×9×9 k-mesh, 19×19×19 k-mesh for the density of states): 18 to 23 s each on 4 vCPUs (AMD EPYC).", "Of these, the runs added for the analysis of the shells (methods run: r²SCAN) used 72 vCPU-seconds.", "Of these, the runs added for the analysis of the band edges (methods run: r²SCAN) used 92 vCPU-seconds.", "A calculation may also rest on runs that weren't added for it."]}}